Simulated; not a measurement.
{"formula": "LiCu5F12", "space_group": "Cmmm", "property": "magnetic ground state among collinear orders", "method": {"name": "r²SCAN", "program": "dft", "known_error": "On oxides and halides that come out as metals without a U in our tests, it told rightly whether a magnet has a net moment or is an antiferromagnet in 25 of 44, and gave moments to 32 of 38 that have no magnetic order. Its competing phases and elements may have used any of our builds. Put on one zero, their energies agreed within 0.13 meV per atom in nine of ten, but about one magnetic run in fifty ended in another state."}, "notes": ["The moments are spins alone, and a site's is that within a sphere whose radius is about 0.4 of its atom's shortest bond.", "A label such as Cu1 counts that element's sites, in the structure's order.", "Without a U, r²SCAN can turn an insulating oxide or halide with moments into a metal.", "r²SCAN can give a metal moments that are too large, or that the real one lacks, and can choose the wrong order."], "caution": "Some of these results are doubtful; see the notes after them.", "structure": {"cell": {"a": 6.709, "b": 6.803, "c": 8.804}, "sites": [["Li", "2a", 0, 0, 0], ["Cu", "2c", 0.5, 0, 0.5], ["Cu", "4k", 0, 0, 0.3284], ["Cu", "4l", 0, 0.5, 0.1639], ["F", "4h", 0.1857, 0, 0.5], ["F", "4i", 0, 0.3136, 0], ["F", "8n", 0, 0.3134, 0.3336], ["F", "8o", 0.1932, 0, 0.173]], "relaxed_in": "r²SCAN", "starting_structure": "a calculated one from the Materials Project"}, "values": {"magnetic_order": "ferromagnetic", "kind_of_order_is_decided_in_this_method": false, "net_moment_μB_per_formula_unit": 6.0, "magnetisation_T": 0.35, "site_moments_μB": {"Cu1": 0.84, "Cu2": 0.87, "Cu3": 0.93, "F1": 0.12, "F2": 0.15, "F3": 0.14, "F4": 0.11}, "spin_polarisation_at_fermi_level_percent": -100, "whole_band_gap_of_the_insulating_spin_eV": 5.15, "list_of_orders": [{"order": "parallel spins", "energy_meV_per_magnetic_atom": 0}, {"order": "spins opposed in all of the Cu3–Cu3 pairs at 2.89 Å, none of the Cu2–Cu2 pairs at 3.02 Å, none of the Cu2–Cu3 pairs at 3.65 Å and none of the Cu1–Cu2 pairs at 3.72 Å", "energy_meV_per_magnetic_atom": 1.7}, {"order": "spins opposed in all of the Cu3–Cu3 pairs at 2.89 Å, all of the Cu2–Cu2 pairs at 3.02 Å, none of the Cu2–Cu3 pairs at 3.65 Å and half of the Cu1–Cu2 pairs at 3.72 Å", "energy_meV_per_magnetic_atom": 13.2}]}, "ground_state": {"method": "r²SCAN", "program": "dft", "energy_above_hull_meV_per_atom": 17}, "notes_on_the_results": {"notes": ["A second start reached a lower form with another magnetic state, so the kind of order isn't decided.", "By their coarse meshes of k-points, the list's energies can be several meV off.", "The polarisation is averaged over about 0.1 eV, and is negative since it favours the minority spin.", "Started from a learned potential's guess instead, DFT relaxes the crystal into another form, with space group P-1 and 10.91 Å³ per atom, which is 4 meV per atom lower. That form is antiferromagnetic, with moments of up to 0.95 μB within atomic spheres.", "The magnetic order is undecided, since the lowest states are too close to rank with confidence. One of them has opposed spins and no net moment, and the values are for another.", "This is the lowest state found from 32 collinear starts. The list's distances and energies, per Cu, are from rougher runs with fewer k-points, on the structure relaxed from parallel spins. With the full k-points, and relaxed only where that promised a gain, the best other state lies 1.7 meV per Cu higher. The list leaves out further states, from +14.6 up.", "It is a half-metal, with its gap in the majority spin."]}}